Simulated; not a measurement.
{"step": "Ni(CH3C(O)CHC(CH2)O)* → Ni* + CH3C(O)CHC(CH2)O*", "face": "NiSi(111)", "about": "Part of a network of reactions for the thermal atomic layer deposition of NiSi on itself. The slab was cut from the crystal at rev-vdW-DF2's lattice (a = 5.156, b = 3.364, c = 5.600 Å), and is 8.2 Å thick, with its lowest 57% of atoms held and Ni and Si outermost. In rev-vdW-DF2 it had the lowest surface energy, by only 1 to 3%, of 39 endings of 9 low-index faces that aren't polar, each in its smallest cell, at chemical potentials midway between those of the film's equilibria with its two neighbouring solids. In rev-vdW-DF2's tests of this slab with Cl, CO and an adatom, a finer k-mesh than the energies' moved an energy of adsorption by up to 0.01 eV (0.8%), a wider cell (where the site was the same) by 0.009 eV (0.7%), and more held layers by 0.03 eV (2.3%), where the percentages are of those energies' mean size.", "method": "Plane-wave PAW DFT in our DFT code. rev-vdW-DF2 made the structures and vibrations, from starts that learned potentials proposed, and r²SCAN+rVV10, optB88-vdW and RPBE are single points on those structures. optB88-vdW is close kin to rev-vdW-DF2, so their agreement shows little, and RPBE has no dispersion, so it binds large fragments too weakly. A star marks what is adsorbed. Each fragment is alone in its cell on a clean face, where a film that grows is crowded and rough. Energies are electronic, with no zero-point energy unless they say so. The slab is Ni42Si48, with its lowest 51 atoms held, in a cell of 1.16 nm² by 27.5 Å, with a dipole correction. Its k-mesh is 2×2 shifted for structures and 3×3 shifted for energies, which are extrapolated from a Gaussian smearing of 0.2 eV. Each energy had a search for lower electronic states. rev-vdW-DF2's also tested for a magnet, and the other methods have spin only where it found one. Wavenumbers are with the slab held still, so by the reduced mass the stretch of a bond to one of its atoms is too low, by up to about half where that atom is much the lighter. Reactants and products are each at their lowest found, and apart, from runs that aren't among those timed here. Atoms count as bonded within 1.22 times the sum of their covalent radii plus 0.1 Å, and hollows of different stacking aren't told apart.", "search": "The learned potential PET-MAD began 32 scans, and refined the lowest, which it also tried at 24 other places. Another learned potential climbed from 32 copies of the lowest tops. DFT tried 4 of the lowest paths, and a lower one may exist. Moves between sites and conformers are taken to be faster than the step. One calculator jumped between all these structures, which is the likely cause of any warning on its trajectory's energy.", "known_errors": ["Against 15 barriers of small molecules on Ru, Rh, Ir and NiAl, derived from measurements (three are those of functionals that match molecular beams, one of them RPBE), the mean absolute error was 0.41 eV (46% of the mean size) in rev-vdW-DF2, 0.50 (55%) in r²SCAN+rVV10, 0.35 (39%) in optB88-vdW and 0.16 (18%) in RPBE. On average rev-vdW-DF2 put the 7 from the gas 0.56 eV (77%) too low, the 5 splittings on the surface 0.29 eV (31%) too low and the 3 recombinations 0.28 eV (22%) too high. In rev-vdW-DF2, 29 differences between them of over 0.2 eV (0.87 on average) were 58% off, and 86% had the right sign. So rev-vdW-DF2 missed our pass mark (0.2 eV and 25%, with differences under 50% off and 85% right in sign). RPBE met it. Trends between faces are barely tested. No measured case had a halogen, a precursor or a large ligand, or was on Mo or a silicide.", "In all 26 whole reactions that were checked against tabulated enthalpies (of metal halides, carbonyls and RuO₄), all four methods put the way from the gaseous precursor to the film too far uphill, by a mean 1.6 to 1.9 eV a molecule (47% to 57% of the mean size). Their spread doesn't show this error, and how it's shared among the steps is unknown.", "A random 162 steps were searched again on PET-MAD alone, about three times as hard and from another seed. In rev-vdW-DF2 its top was over 0.1 eV lower (about 14% of a typical barrier) in 24, and that much higher in 11. Only 10 of the lower ones were converged saddles that lead to the products, and those were at most 0.5 eV lower.", "As a test of the program alone, VASP made r²SCAN+rVV10 single points on the same structures for 1099 steps of smaller fragments without spin. Its barriers differed from our DFT code's by a mean 0.004 eV (0.6% of their mean size), and by at most 0.03."], "outcome": "The top is a saddle that was converged on DFT's forces, with a negative curvature along its mode. DFT relaxations from its two sides gave the structures before and after it. Those could stop at 0.05 eV/Å, so either may be a shelf and no true minimum.", "top_above_the_reactants_eV": {"rev-vdW-DF2": 0.76, "r²SCAN+rVV10": 0.82, "optB88-vdW": 0.75, "RPBE": 0.8, "range": "0.07 eV, 9% of their mean size (0.07 eV without RPBE)"}, "reaction_energy_eV": {"rev-vdW-DF2": -0.59, "r²SCAN+rVV10": -0.64, "optB88-vdW": -0.53, "RPBE": -0.28, "range": "0.36 eV, 71% of their mean size (0.11 eV without RPBE)", "signs": "agree"}, "rates": {"about": "By transition-state theory, at kT/h over the highest in free energy of the top and the two sides, with no tunnelling, diffusion or count of equivalent paths. Where two fragments meet, a constant is per site, and is to be multiplied by both coverages. The adsorbate's atoms vibrate harmonically on a rigid slab, with imaginary modes and those under 50 cm⁻¹ raised to that, which understates the entropy of what is loosely bound.", "°C": [200, 300, 400], "forward": {"rev-vdW-DF2_zero_point_change_to_the_top_eV": -0.03, "rev-vdW-DF2_prefactor_over_the_top_at_300_°C_per_s": "2.8e+12", "log10_rate_constant_per_s": {"rev-vdW-DF2": [4.6, 6.0, 7.0], "r²SCAN+rVV10": [4.0, 5.5, 6.6], "optB88-vdW": [4.7, 6.1, 7.1], "RPBE": [4.2, 5.7, 6.7], "range": [0.7, 0.6, 0.5], "range_without_RPBE": [0.7, 0.6, 0.5]}}, "backward": {"rev-vdW-DF2_zero_point_change_to_the_top_eV": -0.01, "rev-vdW-DF2_prefactor_over_the_top_at_300_°C_per_s": "1.3e+14", "log10_rate_constant_per_s": {"rev-vdW-DF2": [-0.2, 2.3, 4.1], "r²SCAN+rVV10": [-1.4, 1.4, 3.3], "optB88-vdW": [0.5, 2.9, 4.6], "RPBE": [2.6, 4.7, 6.2], "range": [4.0, 3.3, 2.9], "range_without_RPBE": [1.9, 1.5, 1.3]}}}, "in_rev-vdW-DF2": {"apart": {"Ni(CH3C(O)CHC(CH2)O)*": "Ni to 2 Ni and 3 Si; C to 1 Si; O to 1 Si", "Ni*": "Ni to 3 Ni and 3 Si", "CH3C(O)CHC(CH2)O*": "C to 1 Si (×3); O to 1 Si (×2)"}, "along_the_path": {"before": {"eV_against_the_top_on_the_structures_mesh": -0.64, "parting_Ni1–O6_Å": 1.91, "bonded": "Ni to 2 Ni and 3 Si; C to 1 Ni; O to 1 Si"}, "top": {"eV_against_the_top_on_the_structures_mesh": 0.0, "parting_Ni1–O6_Å": 2.42, "bonded": "Ni to 2 Ni and 3 Si; C to 1 Si; O to 1 Si"}, "after": {"eV_against_the_top_on_the_structures_mesh": -0.42, "parting_Ni1–O6_Å": 4.7, "bonded": "Ni to 3 Ni and 3 Si; C to 1 Si; O to 1 Si"}}, "at_the_top": {"bonds_to_the_slab_Å": {"Ni1–Si(s)": [2.24, 2.28, 2.31], "Ni1–Ni(s)": [2.5, 2.57], "C2–Si(s)": [2.03], "O14–Si(s)": [1.71]}, "own_bonds_Å": {"C2–C5": 1.51, "C5–O6": 1.27, "C5–C7": 1.46, "C7–C9": 1.35, "C9–C10": 1.49, "C9–O14": 1.36}, "bader_charge_e": -1.58, "bader_charges_e": {"Ni1": -0.14, "C2": -0.52, "C5": 0.79, "O6": -1.11, "C7": -0.04, "C9": 0.54, "C10": 0.03, "O14": -1.36}, "work_function_eV": {"clean": 4.92, "with_it": 4.3}, "d_band_centre_of_the_bonded_atoms_when_clean_eV": -2.1, "largest_move_of_a_slab_atom_Å": 0.26, "wavenumbers_cm-1": "70i 55 90 121 135 145 159 192 198 206 223 311 359 408 439 529 567 576 657 720 770 819 938 994 1015 1021 1061 1157 1213 1292 1357 1367 1412 1416 1430 1599 2926 2947 2981 3032 3045 3086", "structure_Å": "Ni1 0.00 0.00 0.51; C2 -4.07 -0.28 1.87; H3 -4.24 -1.32 2.18; H4 -4.77 0.40 2.37; C5 -2.64 0.08 2.21; O6 -1.70 -0.76 2.06; C7 -2.32 1.33 2.88; H8 -1.52 1.27 3.62; C9 -2.87 2.54 2.61; C10 -2.57 3.81 3.34; H11 -2.07 4.52 2.66; H12 -1.94 3.63 4.22; H13 -3.52 4.28 3.65; O14 -3.71 2.69 1.55; Ni(s) 1.27 1.04 -1.38; Si(s) -0.73 1.94 -0.52; Si(s) -1.06 -1.79 -0.31; Ni(s) -2.41 0.24 -0.37; Si(s) 2.14 -0.68 0.15; Si(s) -4.60 -0.38 -0.08; Si(s) -3.16 2.55 -0.06"}}, "run_times": ["a search for a fragment's poses with the learned potential PET-MAD (104 atoms): 846 s on 16 vCPUs (AMD EPYC).", "a search for a step's saddles with the learned potential PET-MAD (104 atoms): 1,924 s on 16 vCPUs (AMD EPYC).", "rev-vdW-DF2 search for a saddle and its ends in our DFT code, with the learned potential PET-MAD choosing the steps, 2 runs (104 atoms): 765 to 1,016 s each on 16 vCPUs (AMD EPYC).", "rev-vdW-DF2 relaxation of a slab in our DFT code (90 atoms): 40 s on 16 vCPUs (AMD EPYC).", "rev-vdW-DF2 single point on a slab in our DFT code, with a search for lower electronic states, 3 runs (90 to 104 atoms): 25 to 306 s each on 16 vCPUs (AMD EPYC).", "r²SCAN+rVV10 single point on a slab in our DFT code, with a search for lower electronic states, 2 runs (90 to 104 atoms): 171 to 176 s each on 16 vCPUs (AMD EPYC).", "optB88-vdW single point on a slab in our DFT code, with a search for lower electronic states, 2 runs (90 to 104 atoms): 38 to 61 s each on 16 vCPUs (AMD EPYC).", "RPBE single point on a slab in our DFT code, with a search for lower electronic states, 2 runs (90 to 104 atoms): 40 to 60 s each on 16 vCPUs (AMD EPYC).", "searches for saddles and their ends with a learned potential, and not DFT (104 atoms): 24 s on one shared H100.", "rev-vdW-DF2 force constants of an adsorbate by finite differences in our DFT code, 3 runs (104 atoms): 420 to 662 s each on 16 vCPUs (AMD EPYC, Intel Xeon)."]}